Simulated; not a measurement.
{"formula": "SrAg2MnS4", "space_group": "I-42m", "property": "magnetic ground state among collinear orders", "method": {"name": "r²SCAN", "program": "dft", "known_error": "On metals of V to Ni other than oxides and halides in our tests, it told rightly whether a magnet has a net moment or is an antiferromagnet in 82 of 96, made strong magnets' net moments 14% too large on average, and gave moments to 13 of 22 that have no magnetic order. Its competing phases and elements may have used any of our builds. Put on one zero, their energies agreed within 0.13 meV per atom in nine of ten, but about one magnetic run in fifty ended in another state."}, "notes": ["The moments are spins alone, and a site's is that within a sphere whose radius is about 0.4 of its atom's shortest bond.", "The polarisation is averaged over about 0.1 eV.", "Moments that are too large can reverse the polarisation's sign, as they do in iron.", "In our tests r²SCAN made most magnetic metals' net moments too large, a few by over half. A weak moment can be several times too large, and even a large one may not be real.", "Without a U, r²SCAN can turn an insulating sulfide or selenide with moments into a metal, as r²SCAN did GaV₄S₈ in our tests, though most such metals had no gap in HSE06 either."], "caution": "Some of these results are doubtful; see the notes after them.", "values": {"magnetic_order": "ferromagnetic", "kind_of_order_is_decided_in_this_method": true, "net_moment_μB_per_formula_unit": 3.29, "magnetisation_T": 0.22, "site_moments_μB": {"Ag": -0.11, "Mn": 3.6, "S": -0.11}, "spin_polarisation_at_fermi_level_percent": 60, "list_of_orders": [{"order": "parallel spins", "energy_meV_per_magnetic_atom": 0}, {"order": "spins opposed in 1/4 of the Mn–Mn pairs at 6.10 Å, 1/4 at 6.81 Å and half at 7.49 Å", "energy_meV_per_magnetic_atom": 18.1}, {"order": "spins opposed in half of the Mn–Mn pairs at 6.10 Å, none at 6.81 Å and all at 7.49 Å", "energy_meV_per_magnetic_atom": 38}, {"order": "spins opposed in half of the Mn–Mn pairs at 6.10 Å, half at 6.81 Å and all at 7.49 Å", "energy_meV_per_magnetic_atom": 45}, {"order": "spins opposed in all of the Mn–Mn pairs at 6.10 Å, none at 6.81 Å and none at 7.49 Å", "energy_meV_per_magnetic_atom": 66}]}, "structure": {"cell": {"a": 6.801, "c": 7.513}, "sites": [["Ag", "4d", 0, 0.5, 0.25], ["Sr", "2a", 0, 0, 0], ["Mn", "2b", 0, 0, 0.5], ["S", "8i", 0.1992, 0.1992, 0.3338]], "relaxed_in": "r²SCAN", "starting_structure": "a calculated one from the Alexandria database"}, "ground_state": {"method": "r²SCAN", "program": "dft", "energy_above_hull_meV_per_atom": 80}, "notes_on_the_results": {"notes": ["By their coarse meshes of k-points, the list's energies can be several meV off.", "The crystal's relaxation began in space group I222 with 8 atoms in the primitive cell, and ended within 0.03 Å of the higher symmetry of space group I-42m.", "This is the lowest state found from seven collinear starts. The list's distances and energies, per Mn, are from rougher runs with fewer k-points, on the structure relaxed from parallel spins. With the two compared states relaxed and with the full k-points, the best other state of short period (spins opposed in half of the pairs at 6.10 Å, half at 6.81 Å and all at 7.49 Å) lies 25 meV per Mn higher. An order that turns over less often, as with two layers up and two down, or unevenly, as with one spin in four, lies closer to parallel spins, at +12.7 meV per Mn with the full k-points, but isn't counted as the best other state. The list leaves out further states, from +58 up.", "The best other state, which lay at +45 meV per Mn in the rougher runs, has relaxed into a structure that differs from the ground state's by a strain of up to 2.2% and shifts of up to 0.32 Å. A start with parallel spins that is relaxed from there reaches no clearly lower form."]}}